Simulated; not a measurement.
{"film": "amorphous In–Ga–Zn oxide (In:Ga:Zn = 3:1:2)", "defect": "an oxygen vacancy", "series": "Oxygen vacancies in amorphous In–Ga–Zn oxide (In:Ga:Zn = 3:1:2), from site to site", "method": "Plane-wave PAW DFT in our DFT code, at the one k-point (¼, ¼, ¼) and at the film's own fixed lattice. r²SCAN found the structures, with the middle of a smooth cutoff at 330 eV in the searches and then at 540 eV. HSE06, DD-PBE0 and HISS are single points at those structures, at 510 eV. DD-PBE0 has 1/ε∞ = 0.26 of exact exchange, by the film's calculated ε∞, and HISS is a double range-separated hybrid. An even number of electrons was relaxed without spin, and then tested for a lower magnetic state in r²SCAN, but in the hybrids only at saddles with a narrow gap. \"HSE06, relaxed\" is no single point, but has each structure converged again in HSE06. At each charge DFT relaxed starting structures about the site, and for a full shell that stayed there a learned potential proposed more. The lowest form at the site was taken, which needn't be the lowest in the cell. Where hops were searched, it then settled, step by step, into any lower minimum that it reaches with its electrons kept, either over less than 0.2 eV or, if that minimum is no hop away, by a way no higher than its lowest hop. Values are for the settled form unless they say otherwise. A vacancy lies at that O site of the perfect film which is left over when all O are matched to those by the least movement, so it can move while trapped electrons stay on some of the same metals. An ionised one often settles at another site, and its main level then includes that move. Annealing, which wasn't done, would let an ionised one find lower sites and the glass close up further about it, and so raise its levels. A formation energy has the Fermi level at the conduction edge, counts O from ½O₂ and H from ½H₂ at rest, and has Kumagai and Oba's correction for a charge's images. A level (q/q′) is the Fermi level at which those charges tie. Levels are counted from the same method's conduction edge in the perfect cell, with its atoms at rest, so a negative one is in the gap and a positive one in the band. That edge is at Γ, from a 2×2×2 mesh. Electrons that spread over more than a quarter of the atoms are the band's, and give no value. Atoms' shares and charges, lengths and harmonic wavenumbers are r²SCAN's. A free energy adds the ideal gas and three modes for each atom that comes or goes, and no other change in the film's vibrations or edges. To see whether the glass itself had relaxed, each full shell's form was undone, with any missing O put back in the best of up to 25 holes. A form one hop away wasn't, and may include such a gain. It's the end of one of the lowest few hops, and others may end lower. In, Ga and Zn count as bonded to O within 2.65, 2.35 and 2.5 Å, and to H within 2.45, 2.2 and 2.25. A bond to O is broken or made if it passes that by 0.15 Å on both sides. Coordinates are in Å from the O, the vacant site, the H or the middle of two H.", "film's_making": "The film is modelled by 7 cubic, periodic and stoichiometric cells of 168 atoms, with no surface and no hydrogen of their own. A learned potential cooled each from a melt, at 10 K/ps from 1,900 to 700 K, at no pressure. 1 more of this film's cells was dropped for beginning to crystallise. r²SCAN relaxed the cells to zero pressure, though a cube keeps a shear stress of about 1 GPa, and aged them: it put a vacancy (neutral, and +2) or a proton at each O, or a hydride beside each metal atom, relaxed, undid that and relaxed again, and kept any form that was over 0.04 eV lower with no O–O or metal–metal bond. A wider search can still find lower ones. A sputtered or ALD film isn't made so, and its structure may differ.", "known_errors": "At 34 sites r²SCAN's search was repeated with twice the effort and another seed. Of their 60 forms, 49 kept their energy within 0.05 eV. Seven came out lower, by up to 0.4 eV (about 30% of r²SCAN's gap), and four higher, by up to 0.75. Forms in five compositions were relaxed again in cells eight times as large, in r²SCAN at the lower cutoff and with no new search. Some bare vacancies then gave their electrons to the band, and fell by 0.4 to 1.5 eV (30% of r²SCAN's gap or more), so the small cell can hold forms that a film wouldn't. They were all three neutral ones whose filled level lay within 0.3 eV of the conduction edge, three of 13 from there to 0.7, and seven of nine at +1 within 0.6, but none of 13 deeper forms. With electrons kept at the defect, 39 levels moved by 0.05 eV (root mean square; 4% of that gap), and 81 formation energies by 0.06, but 20 others, in which more than five atoms move over 0.5 Å, by 0.18 (15%). At the same structures, 16 r²SCAN levels differed in VASP by 0.04 eV, and 40 formation energies by 0.07 (root mean squares; 3 and 5% of the gap). From each method's conduction edge, 29 levels lay on average 0.57 eV higher in r²SCAN than in the RPA with G₀W₀'s edge, and 0.40 higher in HSE06 (19 and 14% of G₀W₀'s gap). DD-PBE0's and HISS's differed from the RPA's by 2 and 5% of it (root mean squares), though their gaps are 17% wider. Where the ionised vacancy barely stays at its site, how far it settles depends on the search. ", "lab_check": "We found no measured thermodynamic level or formation energy of this defect in an amorphous film, so those and their trends with composition are unchecked. In crystalline ZnO, each method makes the vacancy deep, with no stable +1 charge, as is observed. Its filled level's depth there was 32% (1.0 eV) less than its absorption peak's energy in HSE06, which misses our bar of 0.8 eV, and 9 to 11% less in DD-PBE0 and HISS. With no bar set, 53 neutral vacancies' filled levels in amorphous InGaZnO₄ were compared with the mean optical depths of states in two sorts of transistor, which were put down to vacancies only by comparison with DFT. On average HSE06's were 17 and 31% too shallow, DD-PBE0's 36 and 13% too deep, and HISS's within 15%. HSE06's gap of amorphous InGaZnO₄ is 21% under measured ones, and DD-PBE0's and HISS's are 8 to 9% over.", "cell": {"atoms": "In36 Ga12 Zn24 O96", "side_Å": 13.01, "film's_density_g/cm³": 6.19}, "site": "cell 5, site 82 (In3), an O that was chosen at random, apart from its cell's others", "that_O_in_the_perfect_film": {"its_metals_(and_how_many_O_each_has)": "In at 2.07 Å (6 O), In at 2.13 Å (6 O), In at 2.15 Å (6 O)", "Bader_charge_e": -1.3, "electron's_potential_energy_over_the_mean_at_O_eV": 0.74, "atoms_within_3.5_Å_xyz": "O 0.00 0.00 0.00; In -1.38 -0.60 -1.42; In 0.98 1.32 1.36; In 1.79 -0.74 -0.93; O 0.47 -1.02 -2.59; O 2.77 0.44 0.60; O 0.97 -0.29 2.75; O 1.22 3.00 0.02; O 2.20 1.24 -2.17; O -1.17 -2.83 -1.30; O -1.53 1.21 -2.71; O -3.35 -0.75 -0.34; O 2.59 -2.28 0.32; O -0.49 2.60 2.28"}, "cell's_gap_eV": {"r²SCAN": 1.22, "HSE06": 2.31, "DD-PBE0": 3.1, "HISS": 3.22, "HSE06, relaxed": 2.38}, "calculated_static_permittivity_in_the_correction": 13.9, "charges": [{"charge": "+2", "starting_structures": "28", "has_settled_at_another_O_site": {"its_metals_(and_how_many_O_each_has)": "Zn at 1.99 Å (4 O), In at 2.14 Å (6 O), In at 2.23 Å (6 O), In at 2.25 Å (5 O)", "Bader_charge_e": -1.29, "electron's_potential_energy_over_the_mean_at_O_eV": 0.23}, "from_the_chosen_site_Å": 2.82, "film's_change": {"furthest_move": "O by 2.49 Å", "move_over_0.5_Å": "6 O, 3 Zn and 1 In", "bonds_broken": "2 In–O and 3 Zn–O", "bonds_made": "3 In–O and 5 Zn–O"}, "atoms_within_3.5_Å_xyz": "O 1.17 0.06 -1.75; In 1.57 0.22 1.74; In -1.94 0.46 1.27; In 0.45 2.06 -1.19; O -0.25 1.03 2.25; O -1.39 -1.61 1.40; O -1.64 2.25 -0.23; O 1.92 2.09 0.37; Zn -0.83 -2.78 -0.01; O 1.75 -2.43 0.43; O -0.92 1.41 -2.62; O -3.19 -0.07 -0.39; In 2.69 -1.29 -1.25; O 3.30 -0.16 0.53; In -0.22 -0.48 -3.34; Zn -2.68 1.13 -1.80", "formation_energy_eV": {"r²SCAN": 2.26, "HSE06": 2.45, "DD-PBE0": 3.14, "HISS": 3.39, "HSE06, relaxed": 2.52}, "of_which_the_images'_correction_in_r²SCAN_eV": 0.34, "formation_energy_at_the_chosen_site,_before_it_settles_eV": {"r²SCAN": 2.3, "HSE06": 2.41, "DD-PBE0": 3.1, "HISS": 3.29, "HSE06, relaxed": 2.48}}, {"charge": "+1", "starting_structures": "4, of which 4 gave electrons to the conduction band", "no_form": "r²SCAN found none here, and the hybrids weren't tried."}, {"charge": "0", "starting_structures": "28, of which 13 gave electrons to the conduction band", "trapped_electrons": {"of_the_highest_filled_level": "In with 4 O has 21% (and gains 0.72 e), In with 5 O has 15% (and gains 0.47 e)", "closest_of_those_metals": "In–In at 3.07 Å, against 4.12 in the perfect film"}, "film's_change": {"furthest_move": "In by 0.84 Å", "move_over_0.5_Å": "1 In", "bonds_broken": "1 In–O"}, "atoms_within_3.5_Å_xyz": "In 0.43 0.90 0.86; In -1.31 -0.50 -1.24; In 2.07 -1.01 -1.15; O 2.53 0.33 0.46; O 0.50 -0.95 -2.49; O 0.80 -0.30 2.60; O 1.19 2.81 0.05; O -1.08 -2.75 -1.20; O -1.46 1.24 -2.67; O -0.41 2.45 2.26; O 2.29 1.24 -2.22; O -3.38 -0.75 -0.29", "trapped_electrons'_Kohn–Sham_level_eV": {"r²SCAN": -0.73, "HSE06": -1.34, "DD-PBE0": -2.08, "HISS": -1.91, "HSE06, relaxed": -1.35}, "formation_energy_eV": {"r²SCAN": 3.62, "HSE06": 3.44, "DD-PBE0": 3.47, "HISS": 3.91, "HSE06, relaxed": 3.44}}], "level_(+2/0)_from_the_conduction_edge_eV": {"r²SCAN": 0.68, "HSE06": 0.5, "DD-PBE0": 0.17, "HISS": 0.26, "HSE06, relaxed": 0.46}, "stable_charge_at_the_conduction_edge,_before_any_hop": {"r²SCAN": "+2", "HSE06": "+2", "DD-PBE0": "+2", "HISS": "+2", "HSE06, relaxed": "+2"}, "those_methods_agree_on_it": true, "levels_with_every_charge_at_the_chosen_site_eV": {"(+2/0)": {"r²SCAN": 0.66, "HSE06": 0.51, "DD-PBE0": 0.19, "HISS": 0.31, "HSE06, relaxed": 0.48}}, "notes": ["At charge 0, r²SCAN's search found a way under 0.2 eV high on which it gives electrons to the conduction band."], "note_on_the_runs": "A run of rough relaxations has up to four, with the time of all and the steps of the longest.", "run_times": ["rough r²SCAN relaxations of a search, in our DFT code, 41 runs (167 to 168 atoms): 63 to 779 s each on 8 vCPUs (AMD EPYC).", "relaxations with a learned potential, and not DFT, 2 runs (167 atoms): 3 s each on one shared H100.", "r²SCAN relaxation and single point, in our DFT code, 5 runs (167 to 168 atoms): 194 to 262 s each on 8 vCPUs (AMD EPYC).", "single points in HSE06, DD-PBE0, HISS, with the search for lower states, in our DFT code, 4 runs (167 to 168 atoms): 39 to 62 s each on one H200.", "HSE06 relaxation and single point, in our DFT code, 4 runs (167 to 168 atoms): 20 to 27 s each on one H200.", "rough r²SCAN relaxations of a search, in our DFT code (167 atoms): 455 s on 4 vCPUs (Intel Xeon).", "the molecule O₂ in each method, in our DFT code (2 atoms): 46 s on one H200.", "r²SCAN force constants by finite differences, in our DFT code (168 atoms): 337 s on 8 vCPUs (AMD EPYC).", "single points in r²SCAN, HSE06, DD-PBE0, HISS, with the search for lower states, in our DFT code (168 atoms): 123 s on one H200.", "single points in HSE06, with the search for lower states, in our DFT code (168 atoms): 37 s on one H200."]}